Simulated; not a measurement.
{"formula": "Na2BaAl4Si4O16", "space_group": "Iba2", "property": "surface energy and band edges", "of": {"face": "(0 0 1)", "terminations": ["Al2O2, with 2 O at 0.63 Å beneath it as cut", "Na2O2, with Si2O2 at 1.51 Å beneath it as cut"]}, "method": {"name": "r²SCAN on a slab", "program": "dft"}, "notes": ["The cut breaks 9.4 Na–O (2.37 to 2.62 Å) and 4.7 Al–O (1.76 Å) bonds per nm², for the two new faces together.", "The slab's two sides differ, so its energy and stress are their means, and any pair of numbers is in the order of the terminations.", "The slab is bare and stoichiometric. A learned potential (PET-OMat) chose its cut.", "The remaining notes are on the crystal's structure and ground state.", "The gap in r²SCAN is typically 20 to 30% too narrow, by our tests."], "caution": "Some of these results are doubtful; see the notes after them.", "structure": {"cell": {"a": 8.529, "b": 9.984, "c": 16.782}, "sites": [["Na", "8c", 0.0384, 0.1749, 0], ["Ba", "4a", 0, 0, 0.2502], ["Al", "8c", 0.0707, 0.3132, 0.3415], ["Al", "8c", 0.2223, 0.446, 0.0932], ["Si", "8c", 0.0775, 0.3062, 0.6582], ["Si", "8c", 0.2349, 0.4414, 0.9073], ["O", "8c", 0.0037, 0.2907, 0.7464], ["O", "8c", 0.0511, 0.3535, 0.0929], ["O", "8c", 0.0753, 0.3555, 0.9098], ["O", "8c", 0.122, 0.1513, 0.3737], ["O", "8c", 0.1269, 0.1552, 0.6309], ["O", "8c", 0.2137, 0.0116, 0.4968], ["O", "8c", 0.2229, 0.4119, 0.655], ["O", "8c", 0.2241, 0.4294, 0.3484]], "relaxed_in": "r²SCAN", "starting_structure": "a measured one from the Crystallography Open Database", "slab": {"atoms": 162, "thickness_A": 25.2, "surface_cell": {"a": 8.53, "b": 9.98, "gamma": 90.0}}}, "values": {"mean_surface_energy_J_per_m2": null, "ionisation_energy_eV": null, "electron_affinity_eV": null}, "ground_state": {"method": "r²SCAN", "program": "dft", "energy_above_hull_meV_per_atom": 0, "magnetic_order": "none"}, "notes_on_the_results": {"notes": ["As cut, the slab has an electric field inside, from a polar cut or from charge that passes between its sides, and it wasn't relaxed. Another termination of this face needn't have one. Such a field tilts a slab's levels, and makes its energy depend on its thickness. So its figures are unreliable, and none is given as a value."], "on_the_method": {"known_error": "None applies, since it gives no value."}}, "run_times": {"this_property": ["The learned potential PET-OMat, first guess at the structure, which DFT may not use (54 atoms): 16 s on 4 vCPUs (AMD EPYC).", "The learned potential PET-OMat, screening and relaxations of candidate slabs, 6 runs: from 3.3 min (at most 128 atoms, 1 face) to 15 min (at most 200 atoms, 8 faces) on 16 vCPUs, summing to 42 min.", "r²SCAN relaxation in a fixed cell, 4 runs (cell with vacuum): from 51 s (108 atoms, 4 k-points, 7 steps) to 6.0 min (162 atoms, 4 k-points, 10 steps) on 16 vCPUs, summing to 10 min.", "r²SCAN single point, 22 runs: from 12 s (54 atoms, 3×3×3 k-mesh) to 22 min (162 atoms, 36 k-points, cell with vacuum) on 16 vCPUs, summing to 93 min.", "r²SCAN single point, 2 runs (54 atoms): 75 s (18 k-points) and 84 s (16 k-points) on 4 vCPUs (Intel Xeon).", "r²SCAN single point with band energies, 3 runs: from 8 s (54 atoms, 16 k-points, bands at 1 k-point) to 12 min (270 atoms, 6 k-points, bands at 12 k-points, cell with vacuum) on 16 vCPUs, summing to 18 min.", "r²SCAN single point with band energies (54 atoms, 12 k-points, bands at 1 k-point): 35 s on 4 vCPUs (Intel Xeon).", "HSE06 single point (54 atoms, 12 k-points): 43 s on 32 vCPUs (Intel Xeon).", "HSE06 single point (162 atoms, 2 k-points, cell with vacuum): 4.0 min on 16 vCPUs (Intel Xeon).", "Together these used 45 vCPU-hours.", "These runs were for 6 cuts of its faces together."]}}